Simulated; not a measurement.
{"formula": "TaCoSn", "space_group": "F-43m", "property": "point defect", "of": {"defect": "B on Sn's site"}, "method": {"name": "HSE06 supercell at one k-point, with the atoms held where r²SCAN left them after a search in PBEsol, and corrected for its size", "program": "VASP 6.6.1, with our DFT code for the band gap and the permittivities, and pydefect 0.10.1 for the correction"}, "notes": ["Charges from +1 to −1 were calculated, in a supercell of 48 atoms whose images lie 10.3 Å apart. There, at one mean-value k-point, away from Γ, VASP relaxed nine defect structures with PBEsol, and then, with r²SCAN, the best at each charge that the defect held. A relaxation stops, often at its first step in the second functional, once it is predicted to gain under 4 meV more in the first or 8 meV in the second, and that gain is counted. One that runs out of steps may have up to 50 meV left. The size correction (after Kumagai and Oba) uses a static permittivity of 29.", "This method has missed carriers that trap themselves on low-spin Co in its oxides, so it may miss one on Co here, and a level near a band edge may in truth be deeper.", "Only the nearest neighbours are listed, so longer bonds may be left out.", "HSE06 may make the gap of a non-magnetic compound of Co far too wide, as it does pyrite's by over 1 eV, so levels may lie nearer one edge or both than is given.", "The remaining notes are on the crystal's structure and ground state.", "In an intermetallic compound, boride, carbide or silicide of a transition metal, the gap in r²SCAN can be too wide as well as too narrow."], "caution": "Some of these results are doubtful; see the notes after them.", "values": {"host_band_gap_eV": 1.52, "stable_charges": null, "transition_levels": [{"charges": "+1/0", "above_valence_band_eV": null, "below_conduction_band_eV": null}, {"charges": "0/-1", "above_valence_band_eV": null, "below_conduction_band_eV": null}]}, "structure": {"cell": {"a": 5.919}, "sites": [["Ta", "4a", 0, 0, 0], ["Co", "4c", 0.25, 0.25, 0.25], ["Sn", "4b", 0.5, 0.5, 0.5]], "relaxed_in": "r²SCAN", "starting_structure": "a calculated one from the Materials Cloud three-dimensional crystals database, as copied in the data set Massive Atomic Diversity"}, "ground_state": {"method": "r²SCAN", "program": "our DFT code", "energy_above_hull_meV_per_atom": 0, "magnetic_order": "none"}, "notes_on_the_results": {"notes": ["VASP then ran HSE06 on three of the defect's structures and on the perfect cell, with the atoms held. Those are the states that were stable in r²SCAN or might become so, and the hybrid hasn't tested any other charge. The valence-band top is the perfect cell's highest level, moved by r²SCAN's step from its k-point to the true top, and the gap of 1.5 eV is HSE06's by our DFT code. These values leave out spin–orbit coupling, which narrows the ground state's gap by 0.02 eV.", "In a hybrid, at least one of this crystal's defects came out stable throughout the gap with its spin spread over many atoms. So the host's own atoms probably take moments in any cell that has spin, which then lies far too low beside those that were run without it. No charge or level here is settled.", "As the Fermi level rises through the gap, the defect's charge seems to go from +1 to 0, then −1. (+1/0) isn't settled, and came out 0.25 eV above the valence-band top and 1.27 eV below the conduction-band bottom. (0/−1) isn't settled, and came out 0.39 eV above the valence-band top and 1.14 eV below the conduction-band bottom.", "Counting from the valence-band top, the study from r²SCAN's energies, in the same gap, has (+1/−1) at 0.43 eV. Not all of that study's levels are settled.", "At a charge of −1, it has 4 Co at 2.43 Å and 6 Ta at 2.81 Å, where Sn had 4 Co at 2.56 Å and 6 Ta at 2.96 Å. At a charge of 0, with one unpaired electron and 58% of the atoms' spin on three Co, it has 3 Co at 2.27 Å and 6 Ta at 2.61 to 3.15 Å, where Sn had 4 Co at 2.56 Å and 6 Ta at 2.96 Å (of which 1 Co is now 2.98 Å away), and lies 0.4 Å off the site. At a charge of +1, it has 3 Co at 2.22 Å and 3 Ta at 2.54 to 2.58 Å, where Sn had 4 Co at 2.56 Å and 6 Ta at 2.96 Å (of which 3 Ta are now 3.29 to 3.35 Å away and 1 Co is now 3.11 Å away), and lies 0.6 Å off the site."], "on_the_method": {"known_error": "Only two deep acceptors' levels were checked, which were 0.06 and 0.13 eV deeper than measured."}}, "run_times": {"this_property": ["Our DFT code, r²SCAN single point (3 atoms, 6×6×6 k-mesh): 5 s on 4 vCPUs (Intel Xeon).", "Our DFT code, HSE06 single point with band energies (3 atoms, 7×7×7 k-mesh, bands at 4 k-points): 23 s on 16 vCPUs (Intel Xeon).", "Our DFT code, r²SCAN single point with band energies (3 atoms, 7×7×7 k-mesh, bands at 4 k-points): 5 s on 4 vCPUs (Intel Xeon).", "Our DFT code, r²SCAN DFPT Γ-point phonons, permittivity and Born charges with their ground state (3 atoms, 7×7×7 k-mesh, further k-points of its own for the field's response): 10 s on 4 vCPUs (Intel Xeon).", "pydefect, finite-size charge corrections, 10 runs: 2 to 5 s each on 4 vCPUs, summing to 24 s.", "Its runs, timed or not, include those on the perfect crystal, and the semilocal search for the defect's structures."]}}